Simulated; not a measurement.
{"formula": "AgIn4SnS8", "space_group": "R3m", "property": "electric field gradients and quadrupole couplings", "method": {"name": "r²SCAN", "program": "dft", "known_error": "In our tests on 74 crystals, 83 quadrupole couplings of various elements lay typically 10% from the measured ones, and within 25% four times in five, though small ones can be far off."}, "notes": ["Spin–orbit coupling is left out, which can move the gradients at and beside In and Sn. In our tests it moved some heavy elements' by next to nothing, and Bi's in Bi₂Se₃ by over half."], "caution": "Some of these results are doubtful; see the notes after them.", "structure": {"cell": {"a": 7.773, "c": 18.761}, "sites": [["Ag", "3a", 0, 0, 0], ["In", "3a", 0, 0, 0.2458], ["In", "9b", 0.1731, 0.8269, 0.456], ["Sn", "3a", 0, 0, 0.6297], ["S", "3a", 0, 0, 0.3824], ["S", "3a", 0, 0, 0.8658], ["S", "9b", 0.1573, 0.8427, 0.7106], ["S", "9b", 0.1774, 0.8226, 0.2035]], "relaxed_in": "r²SCAN", "starting_structure": "a calculated one from the Alexandria database"}, "values": {"sites": null}, "ground_state": {"method": "r²SCAN", "program": "dft", "energy_above_hull_meV_per_atom": 36, "magnetic_order": "none"}, "notes_on_the_results": {"notes": ["The gradients are for atoms at rest. Vzz is the tensor's principal value of largest size, in 10²¹ V/m², and η its asymmetry. C_Q is the size of eQVzz/h, for ¹¹⁵In, which has spin 9/2 and Q = +772 mb (Stone, IAEA, INDC(NDS)-0833, 2021). A site's number counts its element's sites in the structure's order. None is given as a value, since a gradient at In didn't settle.", "The gradient at In1 didn't settle, since its Vzz of about −0.01 changes by 0.06 on a coarser mesh of k-points.", "At In2, Vzz = −0.82 at right angles to c and η = 0.48, so ¹¹⁵In has C_Q = 15.2 MHz and its highest NQR line at 2.49 MHz.", "By Löwdin's projections, In2's p orbital along the axis of Vzz holds 0.51 electrons, and the two across it 0.51 each on average. These counts move charge from anions to cations, so they compare only between sites with like neighbours, and to about 0.03 electron. In our tests an imbalance of under 0.2 electron followed the gradient poorly.", "Vzz at other sites: Ag −0.50, Sn −2.15, S1 +6.80, S2 −1.34, S3 +2.61, S4 +7.25.", "At another element's site that isn't called unsure, a coarser mesh of k-points may change the gradient by up to a quarter, or by 0.04 × 10²¹ V/m² where it is small."]}, "run_times": {"this_property": ["r²SCAN single point with electric field gradients, 2 runs (14 atoms): 10 s (7×7×7 k-mesh) and 21 s (676 k-points) on 16 vCPUs (AMD EPYC).", "r²SCAN single point (14 atoms, 7×7×7 k-mesh): 16 s on 16 vCPUs (AMD EPYC).", "Together these used 13 vCPU-minutes."]}}